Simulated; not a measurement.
{"material": "amorphous Si₉₀B₁₀ oxynitride with 68% N", "nominal_atomic_percent": {"B": 4.07, "N": 40.3, "O": 18.97, "Si": 36.66}, "how_its_cells_were_made": "The learned potential PET-MAD-S 1.6 cooled 6 melts of about 99 atoms (starting temperature 3700 to 4100 K) at 100 to 110 K/ps, with its pressure corrected to DFT's, to 45% of their starting temperature, and then to 300 K in a few ps. VASP, in r²SCAN+rVV10 without spin, then relaxed each glass's atoms and volume at 0 K. Springs kept the hot anions from pairing. So fast a quench leaves more disorder than a real glass has, and the composition may really crystallise or unmix.", "caution": "Some of these results are doubtful; see the notes after them.", "cell": "Number 4 of 6. One cell's values scatter about the glass's.", "atoms_in_the_cell": {"B": 4, "N": 40, "O": 20, "Si": 37}, "structure": {"method": "A learned potential's quench, last relaxed in r²SCAN+rVV10 by our DFT code.", "cubic_cell_side_angstrom": 10.543, "positions_angstrom": {"B": [[7.91, 3.83, 7.24], [3.13, 6.58, 1.22], [5.02, 3.34, 3.12], [3.93, 2.43, 1.05]], "N": [[5.75, 7.09, 4.6], [10.03, 3.38, 5.33], [4.37, 7.01, 1.9], [2.6, 2.61, 1.1], [1.29, 8.73, 6.05], [3.31, 5.61, 4.2], [4.95, 3.39, 4.43], [8.9, 4.97, 7.34], [8.55, 2.56, 3.21], [6.8, 6.93, 0.29], [9.97, 0.77, 1.24], [8.94, 10.28, 3.36], [8.86, 8.81, 0.87], [1.33, 3.94, 3.39], [2.4, 3.25, 5.75], [5.05, 3.24, 1.81], [7.68, 2.8, 8.32], [2.99, 8.14, 4.0], [8.44, 7.64, 3.44], [1.68, 0.46, 7.82], [9.49, 6.21, 1.29], [0.87, 1.63, 3.27], [10.33, 3.39, 1.23], [4.83, 1.33, 0.47], [2.8, 4.8, 8.49], [7.74, 1.23, 5.42], [7.63, 7.37, 6.24], [4.91, 8.99, 10.43], [0.54, 3.11, 7.79], [0.54, 6.67, 3.81], [4.7, 6.6, 8.97], [6.44, 0.98, 2.88], [8.44, 5.32, 4.01], [7.33, 3.75, 5.92], [4.04, 10.16, 2.46], [2.93, 8.88, 8.42], [5.83, 9.77, 5.07], [6.45, 8.94, 2.28], [7.58, 2.41, 0.68], [4.68, 4.56, 6.57]], "O": [[6.88, 0.13, 7.62], [6.03, 4.31, 10.03], [0.32, 9.71, 9.71], [0.64, 5.14, 10.01], [2.72, 6.84, 10.48], [1.01, 5.24, 6.6], [5.38, 8.53, 7.4], [1.12, 9.54, 3.33], [8.36, 0.32, 9.69], [5.31, 1.78, 6.47], [8.83, 7.24, 9.06], [0.72, 1.12, 5.75], [1.16, 7.04, 8.39], [6.87, 5.8, 8.26], [2.17, 5.88, 1.87], [3.27, 6.83, 6.76], [8.63, 4.58, 10.08], [2.92, 0.1, 5.0], [9.49, 0.88, 7.58], [2.6, 10.41, 0.05]], "Si": [[6.41, 0.58, 6.1], [4.04, 5.67, 7.69], [8.2, 6.5, 7.68], [8.53, 7.26, 0.17], [1.32, 8.05, 4.42], [6.14, 1.89, 1.44], [2.11, 7.82, 7.33], [7.92, 1.09, 3.83], [7.52, 6.71, 4.59], [5.72, 3.27, 5.99], [4.1, 10.35, 0.65], [9.97, 4.81, 0.43], [3.65, 4.28, 5.17], [9.08, 2.3, 1.57], [2.88, 9.79, 3.6], [5.64, 10.07, 3.28], [0.98, 2.75, 4.64], [10.49, 0.28, 2.83], [9.54, 10.17, 0.04], [0.38, 1.5, 7.38], [8.54, 3.68, 4.56], [5.65, 7.95, 1.1], [1.86, 10.0, 9.21], [1.29, 2.88, 2.03], [7.45, 3.49, 9.89], [1.84, 5.95, 9.41], [8.19, 8.99, 2.47], [4.25, 6.96, 3.69], [1.81, 5.51, 3.39], [6.08, 5.9, 9.65], [10.26, 4.28, 6.74], [4.52, 8.33, 8.83], [1.93, 3.98, 7.27], [1.79, 10.43, 6.18], [6.06, 8.24, 5.94], [9.47, 6.37, 3.03], [8.04, 1.05, 8.27]]}}, "density": {"method": "The volume that VASP's r²SCAN+rVV10 gave after the learned potential's quench.", "known_error": "It was 4% from the measured density (root mean square) in 45 oxide glasses and dense films.", "g_per_cm3": 2.78}, "thermal_conductivity": {"method": "Calculated by the harmonic theory of Allen and Feldman, in r²SCAN+rVV10 without spin, by our plane-wave PAW DFT code. That relaxed the cell's atoms again at its volume, to 0.003 eV/Å, and found its force constants by perturbation theory, at 500 eV and Γ. They were interpolated to 4×4×4 wavevectors, with the long-ranged forces of the Born charges. A mode's diffusivity sums its couplings to the others by the heat flux, and we gave that sum's delta function a Gaussian's standard deviation of 1.8 meV, which is four spacings of the lower half of the modes. The modes have Bose–Einstein statistics, and the structure is frozen at every temperature. Anharmonicity, the long free paths of sound waves, any electrons' heat and a film's interfaces are left out.", "known_error": "It usually reads low, and it failed its check on films. For about 55 bulk oxide glasses at room temperature, it gave a median 0.8 of the measured value, and 0.65 to 1.1 for eight in ten. About a quarter of those were measured as diffusivities, which we multiplied by our own heat capacities. For 19 oxide and nitride films the median was 0.8 too, but that range was 0.5 to 1.6, and it predicted the changes between one laboratory's films no better than assuming none. In–Zn and In–Ga–Zn oxides read 0.45 to 0.75, and no oxide of Hf or Zr could be checked. Other temperatures are nearly unchecked, and the cold values can be much lower still, as Si₃N₄'s was at 100 K.", "cautions": ["Some of these results are doubtful; see the notes after them."], "at_300_k_w_per_m_k": 1.21, "along_x_y_and_z_at_300_k_w_per_m_k": [1.23, 1.17, 1.24], "by_temperature_w_per_m_k": {"100 K": 0.451, "150 K": 0.721, "200 K": 0.932, "250 K": 1.09, "300 K": 1.21, "400 K": 1.38, "500 K": 1.48, "600 K": 1.54}, "notes_on_the_results": {"cautions": ["In this cell, halving or doubling the Gaussian changes the value at 100 K by 13%."]}}, "dielectric_response": {"method": "Perturbation theory in r²SCAN+rVV10 by our DFT code, on a shifted 2×2×2 mesh, with the ions' part from the harmonic modes at Γ. One soft mode can dominate that part in a cell.", "known_error": "These weren't themselves checked against measurements. In 356 oxide cells both constants were a median 2% above those of a method in VASP, whose static constant erred by about 25% against measured oxides. That one was 1.6 to 1.8 times too high for five of nine films with much La or Zr, and only 0.4 to 0.6 of the four highest measured constants, those of Nb₂O₅, SrTa₂O₆, LaLuO₃ and a bismuth borate.", "electronic_dielectric_constant": 3.41, "static_dielectric_constant": 6.66, "mean_born_charges_e": {"B": 2.04, "N": -2.27, "O": -1.9, "Si": 3.26}}, "notes_on_the_results": {"caution": ["In this cell, as last relaxed in r²SCAN+rVV10 by our DFT code, boron has only two neighbours within 2 Å at 1 of 4 sites. The learned potential's fast quench often leaves such atoms, which a real glass needn't have. In r²SCAN+rVV10, cells with them typically have a harmonic mode at 1,800 to 2,100 cm⁻¹, which cells without them lack."]}, "run_times": ["r²SCAN+rVV10 relaxation, perturbation theory with a field and Allen–Feldman sums in our DFT code (101 atoms): 502 s on 16 vCPUs (AMD EPYC)."]}